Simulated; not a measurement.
{"formula": "Rb3Na4Au4", "space_group": "Immm", "property": "electric field gradients and quadrupole couplings", "method": {"name": "r²SCAN", "program": "dft", "known_error": "These runs use's own PAW data, which differ from the ground state's."}, "notes": ["The gradients are for atoms at rest. Vzz is the tensor's principal value of largest size. A coupling is the size of eQVzz/h, for the isotope's tabulated quadrupole moment Q (Stone, IAEA, INDC(NDS)-0833, 2021). A site's number counts its element's sites in the structure's order.", "Spin–orbit coupling is left out, which can move the gradients at and beside Au. In our tests it moved some heavy elements' by next to nothing, and Bi's in Bi₂Se₃ by over half."], "caution": "Some of these results are doubtful; see the notes after them.", "values": {"sites": {"Rb1": {"Vzz_1e21_V_per_m2": -0.39, "asymmetry": 0.5, "isotope": "87Rb", "quadrupole_coupling_size_MHz": 1.25, "highest_NQR_line_MHz": 0.651}, "Rb2": {"Vzz_1e21_V_per_m2": -2.42, "asymmetry": 0.97, "isotope": "87Rb", "quadrupole_coupling_size_MHz": 7.8, "highest_NQR_line_MHz": 4.47}, "Na": {"Vzz_1e21_V_per_m2": 0.2, "asymmetry": 0.71, "isotope": "23Na", "quadrupole_coupling_size_MHz": 0.499, "highest_NQR_line_MHz": 0.27}, "Au1": {"Vzz_1e21_V_per_m2": 12.9, "asymmetry": 0.96, "Vzz_axis": "along a", "isotope": "197Au", "quadrupole_coupling_size_MHz": 171, "highest_NQR_line_MHz": 97.7}, "Au2": {"Vzz_1e21_V_per_m2": 13.7, "asymmetry": 0.42, "Vzz_axis": "along c", "isotope": "197Au", "quadrupole_coupling_size_MHz": 182, "highest_NQR_line_MHz": 93.4}}}, "structure": {"cell": {"a": 4.976, "b": 8.398, "c": 16.522}, "sites": [["Rb", "2a", 0, 0, 0], ["Rb", "4j", 0.5, 0, 0.3813], ["Na", "8l", 0, 0.3007, 0.3254], ["Au", "4h", 0, 0.1732, 0.5], ["Au", "4i", 0, 0, 0.2169]], "relaxed_in": "r²SCAN", "starting_structure": "a calculated one from the Alexandria database"}, "ground_state": {"method": "r²SCAN", "program": "dft", "energy_above_hull_meV_per_atom": 28, "magnetic_order": "none"}, "notes_on_the_results": {"notes": ["By Löwdin's projections in the DFT code, Au1's d orbitals hold 9.93 electrons, and dxy + dx²−y² − (dxz + dyz)/2 − dz² is −0.01, with z along the axis of Vzz; Au2's d orbitals hold 9.93 electrons, and dxy + dx²−y² − (dxz + dyz)/2 − dz² is −0.01, with z along the axis of Vzz. These counts move charge from anions to cations, so they compare only between sites with like neighbours, and to about 0.03 electron. A positive imbalance makes Vzz more positive, but uneven p orbitals, which aren't counted, often outweigh it.", "The gradient at Au1 and Au2 is less sure than the known error says. Those of linear gold(I) were 11 to 38% too small, and those of square-planar gold(III) up to 1.9 mm/s off, most of all where the measured one is near zero.", "At Rb1, Rb2 and Na, a coarser mesh of k-points may change the gradient by up to a quarter, or by 0.04 × 10²¹ V/m² where it is small.", "Where the asymmetry is near 1, Vzz's sign and axis say little."]}, "run_times": {"this_property": ["r²SCAN single point with electric field gradients (11 atoms, 648 k-points): 67 s on 4 vCPUs (Intel Xeon).", "r²SCAN single point with electric field gradients on a coarser k-mesh as a check (11 atoms, 240 k-points): 31 s on 4 vCPUs (Intel Xeon).", "r²SCAN single point (11 atoms, 240 k-points): 55 s on 4 vCPUs (Intel Xeon).", "Together these used 10 vCPU-minutes."]}}